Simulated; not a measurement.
{"formula": "Rh6IrPd", "space_group": "C2/m", "property": "orbital make-up of the electronic states", "method": {"name": "r²SCAN, with Löwdin's projections of the states", "program": "our DFT code", "known_error": "In our tests on 61 crystals, our DFT code and VASP agreed within 0.05 eV on a centre and 1 point on a share nine times in ten, but another choice of orbitals often changes a share by 10 to 60% of itself, and typically moves a centre by 0.1 eV, or by 0.3 for an early metal's d and 0.7 for a metal's p."}, "notes": ["Our DFT code projects the states on free atoms' orbitals, made orthogonal by Löwdin's method, and our own script averages over energy, so counts and shares are approximate.", "A shell's centre is the mean energy of the middle 80% of its filled states, over all its element's atoms, and its marks are the means around their 10% and 90% points. Its count includes its share of the bonds, so a formally empty shell has one too.", "Energies are from the Fermi level, and states are counted down to −12 eV. A shell may have gaps between its marks, so its centre is a mean and needn't be a level. Weight in a distant band can pull a mark far out, and the centre too.", "Densities of states are of both spins, and are converged to about 5%, except beside narrow peaks and in dips. Those at the Fermi level are averaged over about 0.1 eV, so beside a steep edge they take in its tail.", "The rest of the states lies in shells that aren't named, such as most elements' outer s, or in no orbital, as between the atoms. Most metals' empty p shells aren't projected on, so their neighbours' counts and shares take in part of that weight.", "These states are calculated without spin–orbit coupling, which would split Ir 5d."], "structure": {"cell": {"a": 8.537, "b": 3.812, "c": 7.65, "beta": 116.59}, "sites": [["Rh", "4i", 0.2496, 0, 0.373], ["Rh", "4i", 0.2506, 0, 0.8775], ["Rh", "4i", 0.498, 0, 0.7552], ["Ir", "2a", 0, 0, 0], ["Pd", "2c", 0, 0, 0.5]], "relaxed_in": "r²SCAN", "starting_structure": "a calculated one from the Alexandria database"}, "values": {"filled_shells": {"Rh 4d": {"electrons_per_atom": 8.1, "centre_eV": -3.08, "lower_mark_eV": -5.6, "upper_mark_eV": -0.7}, "Ir 5d": {"electrons_per_atom": 7.8, "centre_eV": -3.77, "lower_mark_eV": -6.0, "upper_mark_eV": -0.9}, "Pd 4d": {"electrons_per_atom": 9.1, "centre_eV": -3.45, "lower_mark_eV": -5.5, "upper_mark_eV": -1.0}}, "states_at_the_fermi_level_per_eV_per_atom": 1.19, "mean_states_per_eV_per_atom_in_ranges_from_the_fermi_level": {"−1.5 to 0 eV": 1.24, "−0.3 to 0 eV": 1.16, "0 to 0.3 eV": 1.37, "0 to 1.5 eV": 1.0}, "shares_at_the_fermi_level_percent": {"Rh 4d": 75, "Ir 5d": 11, "Pd 4d": 9, "the rest": 5}, "states_at_the_fermi_level_per_eV_per_atom_of_its_element": {"Rh 4d": 1.19, "Ir 5d": 1.06, "Pd 4d": 0.84}}, "ground_state": {"method": "r²SCAN", "program": "our DFT code", "energy_above_hull_meV_per_atom": 32, "magnetic_order": "none"}, "notes_on_the_results": {"notes": ["Within 1.5 eV of the Fermi level the density of states, per eV and atom and averaged over about 0.1 eV, is highest (1.72) at +0.40 eV. Within 1.5 eV of the Fermi level it is lowest (0.23) at the upper end of that range."]}, "run_times": {"this_property": ["Our DFT code, r²SCAN single point with density of states (8 atoms, 11×11×11 k-mesh, 20×20×20 k-mesh for the density of states): 2.7 min on 16 vCPUs (Intel Xeon)."]}}